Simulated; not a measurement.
{"formula": "Sr4IrPd", "space_group": "C2/c", "property": "plasma frequency and Fermi velocity", "method": {"name": "r²SCAN", "program": "The DFT code and BoltzTraP2 26.3.1", "known_error": "In our tests on 28 metals, its plasma frequencies missed the measured ones by 13% in the median and were mostly too high, most of all in the magnets Fe and FeSn, at 1.7 and 2.6 times the measured."}, "notes": ["BoltzTraP2 interpolated the bands from 165 irreducible k-points. The sums over the Fermi surface are at 300 K, without spin–orbit coupling. The plasma frequency is Drude's, unscreened. All electrons are taken to have one mean free path λ, which isn't calculated. Correlations that make electrons heavier are left out."], "structure": {"cell": {"a": 8.844, "b": 13.462, "c": 6.816, "beta": 104.34}, "sites": [["Sr", "8f", 0.0979, 0.1731, 0.0284], ["Sr", "8f", 0.2012, 0.434, 0.4393], ["Ir", "4e", 0, 0.0007, 0.25], ["Pd", "4e", 0, 0.6302, 0.25]], "relaxed_in": "r²SCAN", "starting_structure": "a calculated one from the Alexandria database"}, "values": {"plasma_frequency_eV": 2.38, "rms_fermi_velocity_1e5_m_per_s": 3.75, "resistivity_times_mean_free_path_1e-16_ohm_m2": 34.6, "lowest_plasma_frequency_eV": 1.77, "highest_plasma_frequency_eV": 3.28, "resistivity_times_mean_free_path_along_best_axis_1e-16_ohm_m2": 20.1, "resistivity_times_mean_free_path_along_worst_axis_1e-16_ohm_m2": 56.6}, "ground_state": {"method": "r²SCAN", "program": "dft", "energy_above_hull_meV_per_atom": 81, "magnetic_order": "none"}, "notes_on_the_results": {"notes": ["The plasma frequency is 3.28 eV along c, 1.78 normal to the bc plane and 1.77 along b, with a root mean square of 2.38. On their own k-mesh, these sums have 0.51 states per eV and atom at the Fermi level.", "The resistivity times λ is 20.1 × 10⁻¹⁶ Ω m² along c, 51.6 normal to the bc plane and 56.6 along b, with a harmonic mean of 34.6."]}, "run_times": {"this_property": ["r²SCAN single point with band energies, 3 runs (12 atoms, 128 k-points): from 18 s (bands at 165 k-points) to 22 s (bands at 320 k-points) on 16 vCPUs, summing to 61 s.", "BoltzTraP2, band interpolation and Boltzmann transport, 2 runs (12 atoms, 6 bands): 3 s (67 irreducible k-points) and 3 s (165 irreducible k-points) on 4 vCPUs (AMD EPYC).", "Together these used 17 vCPU-minutes."]}}